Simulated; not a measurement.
{"formula": "Ni(VO)2(PO4)2", "space_group": "P2_1/c", "property": "surface energy and band edges", "of": {"face": "(1 0 -1)", "termination": "V, with 2 O at 0.12 Å beneath it as cut"}, "method": {"name": "r²SCAN+U (U = 2.4 eV on Ni and 1 eV on V) on a slab, with HSE06 for the band edges that are marked so", "program": "dft", "known_error": "Magnets with a gap are untested, and on ten faces of other crystals ionisation energies were on average 0.8 eV too low in r²SCAN and 0.4 eV off in HSE06, and up to 1.7 and 1.1 too low. No slab in those tests had a U."}, "notes": ["The slab was started in the crystal's magnetic order, and no other was tried at the face.", "The band edges are the crystal's own, and leave out the face's states in the gap.", "The moments are sizes, for each element's outermost atoms, however deep those lie. Each is within a sphere whose radius is about 0.4 of its atom's shortest bond, so a change in that bond at the face changes the value by that alone.", "The cut breaks 11.3 V–O (1.91 to 2.28 Å) and 3.8 Ni–O (2.07 Å) bonds per nm², for the two new faces together.", "The slab is bare and stoichiometric. A learned potential (PET-OMat) chose its cut and starting positions, from which r²SCAN+U relaxed it, with its middle held. A reconstruction may have been missed.", "The remaining notes are on the crystal's structure and ground state.", "In our tests on oxides, the gap in r²SCAN with a U missed measured ones by 0.5 eV on average, and was about as often too wide as too narrow.", "r²SCAN+U can choose the wrong magnetic order, or give one to a crystal that really has none."], "caution": "Some of these results are doubtful; see the notes after them.", "structure": {"cell": {"a": 7.278, "b": 7.261, "c": 7.362, "beta": 120.01}, "sites": [["Ni", "2a", 0, 0, 0], ["V", "4e", 0.2596, 0.2226, 0.4589], ["P", "4e", 0.252, 0.6244, 0.2502], ["O", "4e", 0.0552, 0.7478, 0.6469], ["O", "4e", 0.2247, 0.0018, 0.9056], ["O", "4e", 0.231, 0.1576, 0.2307], ["O", "4e", 0.2651, 0.5081, 0.0861], ["O", "4e", 0.4429, 0.7493, 0.8626]], "relaxed_in": "r²SCAN+U (U = 2.4 eV on Ni and 1 eV on V)", "starting_structure": "a calculated one from the Materials Project", "slab": {"atoms": 180, "thickness_A": 19.0, "surface_cell": {"a": 7.26, "b": 14.64, "gamma": 90.0}}}, "values": {"surface_energy_J_per_m2": 1.22, "ionisation_energy_eV": 5.97, "electron_affinity_eV": 4.26, "ionisation_energy_hse06_eV": 6.99, "electron_affinity_hse06_eV": 3.66, "gap_at_face_eV": 1.22, "filled_surface_states_above_valence_top_eV": 0.16, "empty_surface_states_below_conduction_bottom_eV": 0.34, "tensile_surface_stress_averaged_over_directions_N_per_m": -0.4, "outer_atoms_move_out_from_slab_middle_A": {"V": -0.21}, "moment_within_spheres_of_topmost_atoms_μB": {"V": 0.66, "Ni": 1.66}, "their_moment_within_spheres_in_the_crystal_μB": {"V": 0.75, "Ni": 1.7}}, "ground_state": {"method": "r²SCAN+U", "program": "dft", "energy_above_hull_meV_per_atom": 0, "magnetic_order": "antiferromagnetic"}, "notes_on_the_results": {"notes": ["In HSE06 the crystal and the slab may have their open shells in different states, so its band edges are less sure.", "In the slab's middle, the orbitals that have a U started from the crystal's own filling. Near its faces they went on from a thinner slab's, which had started from that too. The free atoms were slightly shaken. Some or all of the outer V ions ended in another filling than the crystal's. The outer ions' other fillings weren't searched, and one may lie lower."]}, "run_times": {"this_property": ["The learned potential PET-OMat, first guess at the structure, which DFT may not use (60 atoms): 15 s on 4 vCPUs (AMD EPYC).", "The learned potential PET-OMat, screening and relaxations of candidate slabs, 8 runs: from 8 s (at most 96 atoms) to 26 min (at most 200 atoms, 9 faces) on 16 vCPUs (AMD EPYC), summing to 51 min.", "r²SCAN+U relaxation in a fixed cell, 10 runs (spin-polarised): from 91 s (60 atoms, 24 k-points, 6 steps) to 15 min (180 atoms, 6 k-points, cell with vacuum, 9 steps) on 16 vCPUs (AMD EPYC), summing to 84 min.", "r²SCAN+U single point, 11 runs (spin-polarised): from 27 s (60 atoms, 24 k-points) to 7.5 min (180 atoms, 6 k-points, cell with vacuum) on 16 vCPUs (AMD EPYC), summing to 32 min.", "r²SCAN+U single point, 4 runs (spin-polarised, cell with vacuum): from 50 s (120 atoms, 2 k-points) to 3.5 min (180 atoms, 6 k-points) on 16 vCPUs (AMD EPYC), summing to 6.0 min.", "r²SCAN+U single point with band energies, 3 runs (180 atoms, 6 k-points, bands at 17 k-points, spin-polarised, cell with vacuum): 12 to 14 min each on 16 vCPUs (AMD EPYC), summing to 40 min.", "HSE06 single point with band energies (60 atoms, 12 k-points, bands at 2 k-points, spin-polarised): 96 s on 32 vCPUs (AMD EPYC).", "r²SCAN+U single point with band energies (60 atoms, 12 k-points, bands at 1 k-point, spin-polarised): 23 s on 16 vCPUs (AMD EPYC).", "HSE06 single point, with its SCF unconverged, 3 runs (120 atoms, 2 k-points, spin-polarised, cell with vacuum): 17 to 21 min each on 32 vCPUs (AMD EPYC), summing to 57 min.", "HSE06 single point, 3 runs (120 atoms, 2 k-points, spin-polarised, cell with vacuum): 1.7 h each on 32 vCPUs (AMD EPYC), summing to 5.1 h.", "Together these used 251 vCPU-hours.", "These runs were for 4 cuts of its faces together."]}}